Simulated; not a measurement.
{"reaction": "InH2Br → InH2 + Br", "what": "Loss of Br from bromodihydridoindium as a radical, in the gas", "about": "Each species is calculated as one uncharged molecule in vacuum, in its lowest form found, whatever its form in a real solid, liquid or vapour. Molecules are chosen to fill series, and some have never been made.", "series": ["Loss of Br from MH2Br as a radical, in the gas", "Loss of X from InH2X as a radical, in the gas", "Loss of Br from InBrZ2 as a radical, in the gas", "Loss of Br from InBrₙH₃₋ₙ as a radical, in the gas"], "method": {"program": "The DFT code, in Gaussian basis sets, with all electrons and scalar relativity (X2C).", "structures": "Shapes, conformers and spins were searched with the learned potential OrbMol-v2. The lowest few of each spin were then relaxed in PBE0-D3(BJ), which also gave the harmonic vibrations. That used x2c-TZVPPall on C and H, and the energies' basis on other atoms.", "energies": "Single points on those structures, each with a search for lower electronic states, in x2c-TZVPPall (quadruple zeta from K on) with added diffuse functions, and with no counterpoise correction. Open shells are unrestricted, and so is a singlet where that lowers it. Each species has the spin that is lowest in ωB97M-V, which is the main method. ωB97M(2) is a double hybrid.", "CCSD(T)": "On restricted Hartree–Fock orbitals, in x2c-TZVPPall, plus MP2's change on going to x2c-QZVPPall with added diffuse functions. Hf to Hg instead have cc-pwCVTZ-PP and cc-pwCVQZ-PP, with core potentials. The valence is correlated, with any shells just under it, and the rest is frozen. It isn't extrapolated to a complete basis.", "thermal_terms": "An ideal gas at 1 bar, of rigid rotors with PBE0-D3(BJ)'s unscaled harmonic vibrations. The entropy of modes under about 100 cm⁻¹ is damped by Grimme's formula. Only one conformer counts, so entropies and free energies of floppy molecules are rough. All the methods share these terms, and the spin–orbit shift.", "charges_and_bond_orders": "Intrinsic charges and spin populations come from the DFT code's own form of intrinsic atomic orbitals, and bond orders are Wiberg–Mayer indices in similar orbitals.", "spin_orbit_coupling": "Its shift is that of self-consistent two-component PBE0, in a triple-zeta basis with spin–orbit core potentials on heavy atoms. A light degenerate radical has its first-order lowering instead, and a free F, Cl or Br atom has its hydride's shift plus that lowering (an atom's from the DFT code's built-in PBE atom)."}, "check_against_measurements": "This reaction counts as unchecked, as the check had too few cases like it. On 36 measured main-group bond enthalpies (nearly all to H, halogens or alkyls, and none of them to Ga or In), ωB97M-V is off by a mean of 10 kJ/mol (3.1%), and passes the marks that were set beforehand.", "check_of_the_search": "Of 139 random reactions that were searched again, with 2.5 times the effort and other random starts, 0 of 263 species and 2 of 32 saddles came out over 4 kJ/mol lower. The largest fall in a barrier was 41 kJ/mol (13%). The reaction enthalpies moved by a mean of 0.1 kJ/mol (0.04%). That leaves out 1 whose repeat hadn't ended.", "products_less_reactants": {"enthalpy_at_298_K_kJ_per_mol": {"ωB97M-V": 353.2, "PBE0-D3(BJ)": 356.3, "r²SCAN-D4": 357.6, "ωB97M(2)": 361.6, "CCSD(T)": 358.6}, "agreement": "The 5 values agree on its sign. They span 8 kJ/mol, or 2% of ωB97M-V's.", "its_parts_kJ_per_mol": {"ωB97M-V electronic energy": 374.5, "spin–orbit shift": -15.6, "PBE0-D3(BJ) zero-point energy": -9.3, "heating to 298 K": 3.5}, "PBE0-D3(BJ)_entropy_at_298_K_J_per_mol_K": 122, "ωB97M-V_Gibbs_energy_at_1_bar_kJ_per_mol": {"298 K": 317, "500 K": 292, "700 K": 268}, "D3(BJ)_dispersion's_part_of_PBE0's_value_kJ_per_mol": 3.6}, "the_broken_bond_in_PBE0-D3(BJ)": {"ligand": "Br", "distances_Å": {"In–Br": 2.481}, "bond_order": 0.97, "relaxed_force_constant_N_per_m": 168, "ligand's_intrinsic_charge_e": -0.35, "ligand's_Bader_charge_e": -0.57, "electronic_energy_to_part_the_unrelaxed_fragments_kJ_per_mol": 383, "their_relaxation_afterwards_kJ_per_mol": {"the rest": -7, "the ligand": 0}}, "ceilings_on_the_rate": {"method": "A rough ceiling, as no path was searched: the equilibrium constant, times the rate at which the two products would rejoin if every collision of hard spheres 5 Å across did so, and at most kT/h. A barrier to rejoining, a change of spin or the need to line up makes the real rate lower, perhaps by powers of ten. It's the forward rate alone, in the high-pressure limit, so a small molecule at a reactor's pressure can be far slower, and a surface far faster. The rates aren't checked against measurements, and an error of 10 kJ/mol changes one 8-fold at 300 °C. The methods share their entropies, whose error can be tenfold too, and isn't in the spread.", "200 °C": {"log10_of_the_rate_per_s": {"ωB97M-V": -22.9, "PBE0-D3(BJ)": -23.2, "r²SCAN-D4": -23.4, "ωB97M(2)": -23.8, "CCSD(T)": -23.5}, "spread_across_methods_in_powers_of_ten": 0.9, "in_ωB97M-V": {"set_by": "the products' parting", "ΔH_kJ_per_mol": 353, "log10_of_the_prefactor_of_exp(−ΔH/RT)_per_s": 16.1}}, "300 °C": {"log10_of_the_rate_per_s": {"ωB97M-V": -16.1, "PBE0-D3(BJ)": -16.4, "r²SCAN-D4": -16.5, "ωB97M(2)": -16.9, "CCSD(T)": -16.6}, "spread_across_methods_in_powers_of_ten": 0.8, "in_ωB97M-V": {"set_by": "the products' parting", "ΔH_kJ_per_mol": 353, "log10_of_the_prefactor_of_exp(−ΔH/RT)_per_s": 16.1}}, "400 °C": {"log10_of_the_rate_per_s": {"ωB97M-V": -11.4, "PBE0-D3(BJ)": -11.6, "r²SCAN-D4": -11.7, "ωB97M(2)": -12.0, "CCSD(T)": -11.8}, "spread_across_methods_in_powers_of_ten": 0.7, "in_ωB97M-V": {"set_by": "the products' parting", "ΔH_kJ_per_mol": 353, "log10_of_the_prefactor_of_exp(−ΔH/RT)_per_s": 16.0}}}, "species": [{"species": "InH2Br", "name": "bromodihydridoindium", "formula": "H2BrIn", "spin": "singlet", "starts_relaxed": {"by the learned potential": 16, "by DFT, until clearly higher": 3}, "in_PBE0-D3(BJ)": {"bonds_to_the_centre": [{"ligand": "H", "count": 2, "distances_Å": {"In–H": 1.707}, "bond_order": 0.91, "relaxed_force_constant_N_per_m": 201, "ligand's_intrinsic_charge_e": -0.17}, {"ligand": "Br", "count": 1, "distances_Å": {"In–Br": 2.481}, "bond_order": 0.97, "relaxed_force_constant_N_per_m": 168, "ligand's_intrinsic_charge_e": -0.35}], "angles_degrees": {"Br–In–H": [113], "H–In–H": [134]}, "centre's_charge_e": {"intrinsic": 0.69, "Bader": 1.21}, "dipole_moment_D": 2.64, "highest_filled_level_eV": -7.82, "orbital_gap_eV": 5.78, "zero_point_energy_kJ_per_mol": 32.7, "entropy_at_298_K_J_per_mol_K": 288, "strongest_harmonic_infrared_bands_[cm⁻¹,km/mol]": [[246, 37], [534, 86], [568, 192], [1860, 68], [1872, 215]], "atoms_Å": "In 0.000 0.000 0.000; H -1.254 -0.530 -1.030; H 1.657 -0.386 0.151; Br -0.747 1.711 1.634"}}, {"species": "InH2", "name": "indium dihydride", "formula": "H2In", "spin": "doublet", "⟨S²⟩_in_ωB97M-V": 0.753, "starts_relaxed": {"by the learned potential": 8, "by DFT, until clearly higher": 3}, "in_PBE0-D3(BJ)": {"bonds_to_the_centre": [{"ligand": "H", "count": 2, "distances_Å": {"In–H": 1.758}, "bond_order": 0.94, "relaxed_force_constant_N_per_m": 160, "ligand's_intrinsic_charge_e": -0.17}], "angles_degrees": {"H–In–H": [121]}, "centre's_charge_e": {"intrinsic": 0.35, "Bader": 0.72}, "centre's_intrinsic_spin_population": 0.8, "dipole_moment_D": 0.42, "highest_filled_level_eV": -5.42, "orbital_gap_eV": 2.86, "zero_point_energy_kJ_per_mol": 23.4, "entropy_at_298_K_J_per_mol_K": 234, "strongest_harmonic_infrared_bands_[cm⁻¹,km/mol]": [[605, 144], [1625, 130], [1686, 473]], "atoms_Å": "In 0.000 0.000 0.000; H 0.752 0.451 -1.524; H 0.871 -0.969 1.181"}}, {"species": "Br", "name": "bromine atom", "formula": "Br", "smiles": "[Br]", "spin": "doublet", "⟨S²⟩_in_ωB97M-V": 0.752}], "run_times": ["search over shapes, conformers and spins, with the learned potential OrbMol-v2, 2 runs (3 to 4 atoms): 9 to 17 s each on 4 vCPUs (AMD EPYC).", "PBE0-D3(BJ) relaxations and vibrations, in the DFT code, 3 runs (1 to 4 atoms): 7 to 136 s each on 4 vCPUs (AMD EPYC, Intel Xeon).", "single points in four functionals, with PBE0's charges and bond orders, in the DFT code, 3 runs (1 to 4 atoms): 12 to 54 s each on 4 vCPUs (AMD EPYC, Intel Xeon).", "PBE0 single points without and with spin–orbit coupling, in the DFT code, 3 runs (2 to 4 atoms): 3 to 9 s each on 4 vCPUs (AMD EPYC).", "CCSD(T) in a triple-zeta basis, and MP2 in a quadruple-zeta one, in the DFT code (4 atoms): 15 s on 8 vCPUs (AMD EPYC).", "CCSD(T) in a triple-zeta basis, and MP2 in a quadruple-zeta one, in the DFT code, 2 runs (1 to 3 atoms): 4 to 17 s each on 4 vCPUs (AMD EPYC).", "PBE0-D3(BJ) single points of the two unrelaxed fragments, in the DFT code (3 atoms): 5 s on 4 vCPUs (AMD EPYC)."]}